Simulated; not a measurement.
{"formula": "Ti5Ga3Al", "space_group": "P6_3/mcm", "property": "a calculation that gave no result", "of": {"calculation": "magnetocrystalline anisotropy", "settings": {"functional": "r2SCAN", "self-consistent": false}}, "method": {"name": "magnetocrystalline anisotropy, for the crystal as relaxed in r²SCAN", "program": "dft"}, "notes": ["The remaining notes are on the crystal's structure and ground state.", "r²SCAN can give a metal moments that are too large, or that the real one lacks, and can choose the wrong order."], "caution": "The crystal's structure or ground state is in some doubt; see the notes after the results.", "structure": {"cell": {"a": 7.812, "c": 5.422}, "sites": [["Ti", "4d", "1/3", "2/3", 0], ["Ti", "6g", 0.2991, 0, 0.25], ["Ga", "6g", 0.6323, 0, 0.25], ["Al", "2b", 0, 0, 0]], "relaxed_in": "r²SCAN", "starting_structure": "a calculated one from the Alexandria database"}, "ground_state": {"method": "r²SCAN", "program": "dft", "energy_above_hull_meV_per_atom": 43, "magnetic_order": "antiferromagnetic", "kind_of_order_is_decided_in_this_method": false}, "notes_on_the_results": {"notes": ["The anisotropy is not settled, since the spins' response to spin–orbit coupling could not be solved.", "The remaining notes are on the crystal's structure and ground state.", "The magnetic order is undecided, since the lowest states are too close to rank with confidence."]}, "run_times": {"this_calculation": ["r²SCAN single point with force-theorem magnetic anisotropy, stopped by an error (18 atoms, 175 k-points, spin-polarised): 78 s on 16 vCPUs (AMD EPYC)."]}}